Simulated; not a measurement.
{"subject": "Diffusion of H as an interstitial, at charge +1, along the (011) twin boundary of HfO2 (monoclinic)", "series": ["Interstitials diffusing along the (011) twin boundary of HfO2 (monoclinic), in which the moving element or its charge changes", "Diffusion of H as an interstitial, at charge +1, along grain boundaries of HfO2 (monoclinic), in which the boundary changes"], "method": "Plane-wave PAW r²SCAN, at a cutoff of 540 eV, with no spin–orbit coupling, zero-point energy, tunnelling or entropy. The periodic cell has 324 sites and one defect, 9.5 Å from its images. Its size is fixed, as are the atoms at its second boundary, 17.1 Å away on one side and 15.7 Å on the other side. The perfect crystal's cell has 240 sites, and meshes that are about as dense. A learned potential proposed the defect's forms and the hops between them, some of several atoms at once, within about 4.5 Å of the boundary. An optimiser of ours then relaxed on r²SCAN's forces the forms that might be lowest, and the forms and saddles of the lowest routes, aiming at 0.03 eV/Å, on 2 k-points and with a Gaussian smearing of 0.01 eV. Those runs had no spin. Hops in which atoms pass from site to site in a ring round the cell were left out. Each relaxed hop was traced from end to end, in steps that move no atom by more than about 0.7 Å, so a short one may have no points but its ends and its top. No frequencies were calculated. Each energy is a single point on 2 k-points, with a search for lower electronic states, extrapolated from a smearing of 0.01 eV. In the hybrids that search is the program's lighter one. The other methods are such single points on r²SCAN's deciding structures, on 2 k-points, scaled to their own volume of HfO2: HSE06 (510 eV, lengths × 1), DD-PBE0 (510 eV, lengths × 1.001) and PBEsol (510 eV, lengths × 0.9974). Lengths, charges and moments are r²SCAN's. DD-PBE0 is a dielectric-dependent hybrid, whose share of exact exchange, 0.22, is one over r²SCAN's electronic permittivity of the host. The cell's charge is fixed, on a uniform background, with no correction for its images. Levels are means over the k-points, counted from the perfect crystal's valence edge. One with little share near the defect is the host's. The cell's charge bends the bands, and so shifts them by tenths of an eV or more. A route is a chain of hops that carries H on without end, at least partly along the named direction, and its migration barrier is its highest point over that defect's lowest form. Each migration barrier counts from the lowest state in its own cell, so where the boundary binds the mover it can have a higher one than the crystal and still carry more.", "known_errors": "In random cases with a gap, a second search, twice as hard and on another potential, changed the easiest direction's value by 0.14 eV on average (10% of the mean value), and by over 0.1 eV in 2 of 12, and the other direction's by 0.05 eV on average (3% of the mean value), and by over 0.1 eV in 1 of 10. In tests, mostly of metals' grain boundaries, a new search in a cell of about twice the area changed the easiest direction's value by 0.15 eV on average (8% of the mean value), and by over 0.1 eV in 7 of 12, and the other direction's by 0.13 eV on average (6% of the mean value), and by over 0.1 eV in 3 of 11. One ordered boundary or interface at 0 K isn't a real one, which is more disordered and has many routes.", "lab_check": "This sort missed its lab check, of migration barriers in oxides. The mean error of r²SCAN was 2.69 eV for 6 measured activation energies, none in HfO₂ (75% of their size, with all of ours too low). Differences between movers in one oxide were off by 2.33 eV, or 166% of their measured size. A measured one can include the cost of forming the defect, which a migration barrier doesn't.", "clean_boundary": {"method": "r²SCAN", "crystal": "monoclinic", "disorientation_deg": 89.54, "energy_J_m2": 0.725, "excess_volume_A": -0.14, "roomiest_hole_radius_A": 2.13, "roomiest_hole_radius_in_the_bulk_A": 2.03, "repeat_in_coincidence_cells": 1, "found_by": "A search of 1,266 trials on interatomic potentials, ranked by the learned PET-MAD, varied the grains' slide, the boundary's number of atoms and its repeat, at the crystal's composition. r²SCAN relaxed the lowest candidates, and this is the lowest of those that ended soundly, or the simplest that ties with it. Another form lies within 3% of its energy.", "electron's_potential_in_the_upper_grain_over_the_lower_eV": -0.46, "parted_faces": "That work of separation is to the faces that its cut leaves. "}, "gap_of_the_perfect_crystal_eV": {"r²SCAN": 4.59, "HSE06": 5.68, "DD-PBE0": 6.15, "PBEsol": 4.0}, "doubts": ["Some of these results are doubtful; see the notes after them."], "in_the_perfect_crystal": [{"defect": "H as an interstitial", "searched": {"PET-MAD": {"starts": 88, "forms": 6, "paths": 72}, "r²SCAN": {"forms": 5, "paths": 2}}, "forms": [{"form": "A", "H": {"neighbours_A": {"O": [0.98]}, "next_atom_beyond_those_A": 1.94, "Voronoi_volume_A3": 8.5, "Bader_charge_e": 0.59}, "levels": {"r²SCAN": {"highest_filled": {"eV": 0.03, "share_near_the_defect": 0.03}, "lowest_empty": {"eV": 4.73, "share_near_the_defect": 0.13}}, "HSE06": {"highest_filled": {"eV": 0.04, "share_near_the_defect": 0.03}, "lowest_empty": {"eV": 5.85, "share_near_the_defect": 0.13}}}, "over_the_lowest_form_eV": {"r²SCAN": 0.0}}, {"form": "B", "H": {"neighbours_A": {"O": [0.97]}, "next_atom_beyond_those_A": 2.08, "Voronoi_volume_A3": 8.5, "Bader_charge_e": 0.59}, "levels": {"r²SCAN": {"highest_filled": {"eV": 0.03, "share_near_the_defect": 0.03}, "lowest_empty": {"eV": 4.74, "share_near_the_defect": 0.09}}}, "over_the_lowest_form_eV": {"r²SCAN": 0.07}}], "main_hops": [{"hop": 1, "between_forms": ["A", "B"], "atoms_that_move_A": [["H", 2.07]], "H_at_the_top": {"neighbours_A": {"O": [1.19, 1.25]}, "next_atom_beyond_those_A": 2.12, "Voronoi_volume_A3": 7.7, "Bader_charge_e": 0.59}, "levels": {"r²SCAN": {"highest_filled": {"eV": 0.03, "share_near_the_defect": 0.05}, "lowest_empty": {"eV": 4.74, "share_near_the_defect": 0.13}}}, "top_over_its_two_ends_eV": {"r²SCAN": [0.41, 0.35]}, "top_over_the_lowest_form_eV": {"r²SCAN": 0.41}}, {"hop": 2, "between_forms": ["A", "B"], "atoms_that_move_A": [["H", 2.32]], "H_at_the_top": {"neighbours_A": {"O": [0.98]}, "next_atom_beyond_those_A": 1.95, "Voronoi_volume_A3": 7.6, "Bader_charge_e": 0.6}, "levels": {"r²SCAN": {"highest_filled": {"eV": 0.03, "share_near_the_defect": 0.05}, "lowest_empty": {"eV": 4.73, "share_near_the_defect": 0.18}}, "HSE06": {"highest_filled": {"eV": 0.04, "share_near_the_defect": 0.05}, "lowest_empty": {"eV": 5.85, "share_near_the_defect": 0.18}}}, "top_over_its_two_ends_eV": {"r²SCAN": [0.53, 0.46]}, "top_over_the_lowest_form_eV": {"r²SCAN": 0.53}}], "lowest_route_in_any_direction": {"hops_in_a_repeat": 4, "repeat_A": 5.29, "highest_hop": 2, "migration_barrier_eV": {"r²SCAN": 0.53, "HSE06": 0.53, "DD-PBE0": 0.53, "PBEsol": 0.51}}}], "at_the_boundary": [{"defect": "H as an interstitial", "searched": {"PET-MAD": {"starts": 224, "forms": 55, "paths": 145}, "r²SCAN": {"forms": 26, "paths": 4, "further_tops_looked_at": 2}}, "forms": [{"form": "A", "H": {"height_A": 4.35, "neighbours_A": {"O": [0.97]}, "next_atom_beyond_those_A": 1.97, "Voronoi_volume_A3": 8.1, "Bader_charge_e": 0.59}, "levels": {"r²SCAN": {"highest_filled": {"eV": 0.33, "share_near_the_defect": 0.0}, "lowest_empty": {"eV": 4.54, "share_near_the_defect": 0.05}}, "HSE06": {"highest_filled": {"eV": 0.35, "share_near_the_defect": 0.0}, "lowest_empty": {"eV": 5.65, "share_near_the_defect": 0.04}}}, "over_the_lowest_form_eV": {"r²SCAN": 0.0}}, {"form": "B", "H": {"height_A": 3.9, "neighbours_A": {"O": [0.97]}, "next_atom_beyond_those_A": 2.03, "Voronoi_volume_A3": 8.5, "Bader_charge_e": 0.59}, "levels": {"r²SCAN": {"highest_filled": {"eV": 0.31, "share_near_the_defect": 0.0}, "lowest_empty": {"eV": 4.53, "share_near_the_defect": 0.08}}}, "over_the_lowest_form_eV": {"r²SCAN": 0.17}}, {"form": "C", "H": {"height_A": 4.23, "neighbours_A": {"O": [0.99]}, "next_atom_beyond_those_A": 1.71, "Voronoi_volume_A3": 7.9, "Bader_charge_e": 0.6}, "levels": {"r²SCAN": {"highest_filled": {"eV": 0.31, "share_near_the_defect": 0.0}, "lowest_empty": {"eV": 4.53, "share_near_the_defect": 0.04}}}, "over_the_lowest_form_eV": {"r²SCAN": 0.35}}, {"form": "D", "H": {"height_A": 3.73, "neighbours_A": {"O": [0.98]}, "next_atom_beyond_those_A": 1.92, "Voronoi_volume_A3": 8.3, "Bader_charge_e": 0.6}, "levels": {"r²SCAN": {"highest_filled": {"eV": 0.34, "share_near_the_defect": 0.0}, "lowest_empty": {"eV": 4.51, "share_near_the_defect": 0.11}}}, "over_the_lowest_form_eV": {"r²SCAN": 0.52}}], "main_hops": [{"hop": 1, "between_forms": ["A", "C"], "atoms_that_move_A": [["H", 1.8]], "H_at_the_top": {"height_A": 4.0, "neighbours_A": {"O": [1.19, 1.22]}, "next_atom_beyond_those_A": 2.19, "Voronoi_volume_A3": 7.5, "Bader_charge_e": 0.6}, "levels": {"r²SCAN": {"highest_filled": {"eV": 0.33, "share_near_the_defect": 0.0}, "lowest_empty": {"eV": 4.52, "share_near_the_defect": 0.06}}}, "top_over_its_two_ends_eV": {"r²SCAN": [0.48, 0.13]}, "top_over_the_lowest_form_eV": {"r²SCAN": 0.48}}, {"hop": 2, "between_forms": ["D", "B"], "atoms_that_move_A": [["H", 0.97]], "H_at_the_top": {"height_A": 3.69, "neighbours_A": {"O": [1.18, 1.29]}, "next_atom_beyond_those_A": 2.13, "Voronoi_volume_A3": 7.6, "Bader_charge_e": 0.6}, "levels": {"r²SCAN": {"highest_filled": {"eV": 0.33, "share_near_the_defect": 0.0}, "lowest_empty": {"eV": 4.53, "share_near_the_defect": 0.1}}}, "top_over_its_two_ends_eV": {"r²SCAN": [0.16, 0.5]}, "top_over_the_lowest_form_eV": {"r²SCAN": 0.68}}, {"hop": 3, "between_forms": ["C", "B"], "atoms_that_move_A": [["H", 2.29]], "H_at_the_top": {"height_A": 5.17, "neighbours_A": {"O": [0.98]}, "next_atom_beyond_those_A": 1.9, "Voronoi_volume_A3": 7.5, "Bader_charge_e": 0.58}, "levels": {"r²SCAN": {"highest_filled": {"eV": 0.3, "share_near_the_defect": 0.0}, "lowest_empty": {"eV": 4.53, "share_near_the_defect": 0.1}}}, "top_over_its_two_ends_eV": {"r²SCAN": [0.47, 0.65]}, "top_over_the_lowest_form_eV": {"r²SCAN": 0.82}}, {"hop": 4, "between_forms": ["A", "D"], "atoms_that_move_A": [["H", 2.92]], "H_at_the_top": {"height_A": 4.62, "neighbours_A": {"O": [0.98]}, "next_atom_beyond_those_A": 1.97, "Voronoi_volume_A3": 7.3, "Bader_charge_e": 0.6}, "levels": {"r²SCAN": {"highest_filled": {"eV": 0.26, "share_near_the_defect": 0.0}, "lowest_empty": {"eV": 4.57, "share_near_the_defect": 0.08}}, "HSE06": {"highest_filled": {"eV": 0.28, "share_near_the_defect": 0.0}, "lowest_empty": {"eV": 5.69, "share_near_the_defect": 0.06}}}, "top_over_its_two_ends_eV": {"r²SCAN": [0.95, 0.43]}, "top_over_the_lowest_form_eV": {"r²SCAN": 0.95}}], "lowest_route_along_[100]": {"hops_in_a_repeat": 4, "repeat_A": {"[100]": 0.87, "normal to [100]": 7.36}, "highest_hop": 4, "migration_barrier_eV": {"r²SCAN": 0.95, "HSE06": 0.96, "DD-PBE0": 0.96, "PBEsol": 0.88}}, "lowest_route_along_the_normal_to_[100]": {"hops_in_a_repeat": 4, "repeat_A": {"[100]": 0.87, "normal to [100]": 7.36}, "highest_hop": 4, "migration_barrier_eV": {"r²SCAN": 0.95, "HSE06": 0.96, "DD-PBE0": 0.96, "PBEsol": 0.88}}}], "result": {"in the perfect crystal": {"migration_barrier_eV": {"r²SCAN": 0.53, "HSE06": 0.53, "DD-PBE0": 0.53, "PBEsol": 0.51}}, "along [100]": {"migration_barrier_eV": {"r²SCAN": 0.95, "HSE06": 0.96, "DD-PBE0": 0.96, "PBEsol": 0.88}}, "along the normal to [100]": {"migration_barrier_eV": {"r²SCAN": 0.95, "HSE06": 0.96, "DD-PBE0": 0.96, "PBEsol": 0.88}}, "easiest_direction_less_the_perfect_crystal_eV": {"r²SCAN": 0.42, "HSE06": 0.43, "DD-PBE0": 0.43, "PBEsol": 0.38}, "agreement": "The methods agree on the sign. In r²SCAN, HSE06, DD-PBE0 and PBEsol the migration barrier is higher along the boundary. They span 0.05 eV, or 12% of the largest. A charged cell gives no segregation energy, so this doesn't say whether the boundary carries more or less than the crystal. A barrier can be higher only because the defect is bound.", "log10_rates": {"about": "The common logarithm of (kT/h) exp(−E/kT), per second, with that migration barrier as E. The prefactor is assumed, and entropies and correlation are left out, so it may be off by a few powers of ten. It's for a defect that is already there.", "at_400_C": {"easiest direction": {"r²SCAN": 6.0, "HSE06": 6.0, "DD-PBE0": 6.0, "PBEsol": 6.6, "spread": 0.6}, "perfect crystal": {"r²SCAN": 9.2, "HSE06": 9.2, "DD-PBE0": 9.2, "PBEsol": 9.3, "spread": 0.1}}, "at_1000_C": {"easiest direction": {"r²SCAN": 9.7, "HSE06": 9.6, "DD-PBE0": 9.6, "PBEsol": 9.9, "spread": 0.3}, "perfect crystal": {"r²SCAN": 11.3, "HSE06": 11.3, "DD-PBE0": 11.3, "PBEsol": 11.4, "spread": 0.1}}}}, "structures": {"of": "H as an interstitial, at the boundary, relaxed in r²SCAN", "cell_A": [[9.3556, -7.3571, 0.0], [5.9847, 7.3571, 0.0], [-0.0218, 0.1695, 32.8333]], "boundary_at_z_A": 16.42, "symbols": "O O O Hf O O Hf O O O Hf O Hf O O O Hf O O Hf O O O Hf O Hf O O O Hf O O Hf O O O Hf O Hf O O Hf Hf O O Hf O Hf O O O O Hf O Hf O O Hf O Hf O O O O Hf O Hf O O Hf O Hf O O O O Hf O Hf O O Hf Hf O O O O Hf O Hf O O O Hf O O Hf O O Hf O Hf O O O O Hf O Hf O O Hf O Hf O O O O Hf O Hf O O Hf O Hf O O O O Hf O Hf O O O Hf Hf O O Hf O Hf O O O O Hf O Hf O O Hf O Hf O O O O Hf O Hf O O Hf O Hf O O O O Hf O Hf O O Hf Hf O O O O Hf O Hf O O O Hf O O Hf O O Hf O Hf O O O O Hf O Hf O O Hf O Hf O O O O Hf O Hf O O Hf O Hf O O O O Hf O Hf O O O Hf Hf O O Hf O Hf O O O O Hf O Hf O O Hf O Hf O O O O Hf O Hf O O Hf O Hf O O O O Hf O Hf O O Hf Hf O O O O Hf O Hf O O O Hf O O Hf O O Hf O Hf O O O O Hf O Hf O O Hf O Hf O O O O Hf O Hf O O Hf O Hf O O O O Hf O Hf O H", "lowest_form_A": [[0.29, 0.62, 0.23], [1.7, 5.39, 1.12], [0.68, 0.89, 30.3], [5.15, 6.66, 30.52], [4.06, 4.68, 30.62], [3.3, 1.21, 30.68], [4.84, 2.72, 30.76], [1.67, 5.6, 31.04], [1.12, 3.09, 32.28], [4.02, 6.58, 32.41], [2.14, 1.22, 32.44], [3.61, 2.86, 32.51], [2.81, 4.78, 32.51], [5.4, 0.62, 0.23], [6.82, 5.39, 1.12], [5.79, 0.89, 30.3], [10.27, 6.66, 30.52], [9.18, 4.68, 30.62], [8.42, 1.21, 30.68], [9.95, 2.72, 30.76], [6.78, 5.6, 31.04], [6.23, 3.09, 32.28], [9.13, 6.58, 32.41], [7.25, 1.22, 32.44], [8.73, 2.86, 32.51], [7.92, 4.78, 32.51], [10.51, 0.62, 0.23], [11.93, 5.39, 1.12], [10.91, 0.89, 30.3], [15.38, 6.66, 30.52], [14.29, 4.68, 30.62], [13.53, 1.21, 30.68], [15.07, 2.72, 30.76], [11.9, 5.6, 31.04], [11.35, 3.09, 32.28], [14.25, 6.58, 32.41], [12.37, 1.22, 32.44], [13.84, 2.86, 32.51], [13.04, 4.78, 32.51], [3.03, 0.94, 1.43], [4.08, 4.46, 1.46], [4.77, 2.35, 1.47], [5.19, 6.48, 1.66], [1.39, 2.93, 2.32], [0.19, 0.62, 2.7], [2.54, 4.57, 2.96], [3.58, 6.49, 3.21], [2.06, 1.17, 3.35], [3.67, 2.71, 3.37], [0.76, 5.45, 3.48], [0.98, 1.93, 4.92], [3.17, 4.63, 5.0], [4.77, 6.12, 5.06], [3.23, 0.8, 5.16], [4.31, 2.76, 5.42], [1.39, 6.71, 5.98], [5.45, 4.35, 6.04], [1.66, 0.92, 6.66], [2.75, 2.87, 6.92], [2.1, 4.91, 6.92], [3.67, 6.4, 7.05], [5.02, 1.81, 7.23], [0.96, 5.53, 8.52], [2.3, 0.97, 8.7], [3.88, 2.45, 8.8], [3.24, 4.5, 8.83], [4.32, 6.43, 9.07], [0.52, 3.01, 9.72], [4.58, 0.65, 9.76], [1.68, 4.58, 10.3], [2.72, 6.57, 10.62], [1.21, 1.23, 10.67], [2.81, 2.73, 10.74], [4.99, 5.43, 10.82], [5.22, 1.9, 12.27], [2.3, 4.65, 12.38], [3.95, 6.19, 12.39], [2.41, 0.87, 12.54], [3.45, 2.79, 12.77], [5.81, 6.73, 13.04], [4.6, 4.43, 13.42], [0.8, 0.86, 14.09], [1.22, 4.96, 14.3], [1.9, 2.9, 14.3], [2.95, 6.41, 14.31], [4.28, 1.97, 14.62], [5.71, 6.74, 15.5], [3.17, 2.74, 16.07], [2.38, 4.66, 16.09], [3.84, 6.3, 16.14], [1.95, 0.94, 16.16], [4.87, 4.44, 16.27], [4.31, 1.93, 17.53], [1.15, 4.8, 17.84], [2.66, 6.34, 17.89], [1.91, 2.83, 17.95], [0.82, 0.86, 18.06], [5.28, 6.64, 18.24], [4.67, 4.26, 19.04], [3.46, 2.68, 19.41], [2.35, 0.79, 19.61], [3.84, 6.1, 19.72], [2.28, 4.66, 19.81], [5.09, 1.51, 19.91], [5.14, 5.76, 21.23], [2.78, 2.69, 21.41], [1.21, 1.23, 21.51], [2.76, 6.57, 21.6], [1.64, 4.62, 21.83], [0.4, 3.07, 22.22], [4.68, 0.69, 22.62], [4.32, 6.5, 23.07], [3.21, 4.55, 23.28], [3.88, 2.52, 23.38], [2.32, 1.06, 23.47], [0.85, 5.4, 23.64], [5.13, 2.13, 24.92], [3.65, 6.47, 25.09], [2.09, 5.01, 25.2], [2.76, 2.98, 25.28], [1.65, 1.02, 25.51], [1.29, 6.83, 25.94], [5.57, 4.46, 26.34], [4.33, 2.91, 26.75], [3.22, 0.95, 26.96], [4.76, 6.29, 27.07], [3.19, 4.84, 27.15], [0.83, 1.77, 27.33], [0.89, 6.01, 28.66], [3.68, 2.87, 28.75], [2.13, 1.43, 28.86], [3.63, 6.73, 28.96], [2.52, 4.84, 29.17], [1.3, 3.27, 29.52], [8.14, 0.94, 1.43], [9.2, 4.46, 1.46], [9.89, 2.35, 1.47], [10.31, 6.48, 1.66], [6.5, 2.93, 2.32], [5.31, 0.62, 2.7], [7.65, 4.57, 2.97], [8.69, 6.49, 3.21], [7.17, 1.17, 3.35], [8.78, 2.71, 3.37], [5.87, 5.45, 3.48], [6.1, 1.93, 4.92], [8.28, 4.63, 5.0], [9.88, 6.12, 5.06], [8.35, 0.8, 5.16], [9.42, 2.76, 5.42], [6.51, 6.71, 5.98], [10.57, 4.35, 6.04], [6.78, 0.92, 6.66], [7.86, 2.86, 6.92], [7.22, 4.91, 6.93], [8.78, 6.4, 7.05], [10.13, 1.81, 7.23], [6.08, 5.56, 8.52], [7.42, 0.96, 8.7], [8.98, 2.45, 8.79], [8.35, 4.5, 8.82], [9.43, 6.44, 9.06], [5.64, 3.01, 9.7], [9.71, 0.66, 9.76], [6.79, 4.6, 10.31], [7.86, 6.56, 10.59], [6.32, 1.25, 10.67], [7.93, 2.73, 10.74], [10.1, 5.43, 10.82], [10.36, 1.9, 12.26], [7.43, 4.65, 12.37], [9.04, 6.18, 12.38], [7.52, 0.84, 12.53], [8.57, 2.78, 12.76], [10.91, 6.72, 13.06], [9.71, 4.42, 13.41], [5.9, 0.87, 14.09], [6.34, 5.0, 14.27], [7.02, 2.89, 14.28], [8.08, 6.41, 14.32], [9.41, 1.96, 14.62], [10.82, 6.78, 15.52], [8.27, 2.72, 16.06], [7.5, 4.66, 16.08], [8.94, 6.32, 16.15], [7.08, 0.94, 16.15], [10.02, 4.46, 16.23], [9.43, 1.95, 17.52], [6.25, 4.8, 17.82], [7.77, 6.32, 17.9], [7.02, 2.83, 17.94], [5.93, 0.86, 18.05], [10.39, 6.63, 18.25], [9.78, 4.25, 19.02], [8.56, 2.69, 19.4], [7.46, 0.79, 19.6], [8.95, 6.1, 19.72], [7.4, 4.65, 19.81], [10.19, 1.5, 19.91], [10.26, 5.75, 21.23], [7.89, 2.69, 21.41], [6.32, 1.23, 21.51], [7.87, 6.57, 21.6], [6.75, 4.62, 21.83], [5.51, 3.07, 22.22], [9.79, 0.69, 22.63], [9.43, 6.5, 23.07], [8.33, 4.54, 23.28], [8.99, 2.52, 23.38], [7.43, 1.06, 23.47], [5.96, 5.4, 23.64], [10.24, 2.13, 24.92], [8.77, 6.47, 25.09], [7.2, 5.01, 25.2], [7.87, 2.98, 25.28], [6.76, 1.02, 25.51], [6.4, 6.83, 25.94], [10.68, 4.46, 26.34], [9.44, 2.91, 26.75], [8.33, 0.95, 26.96], [9.88, 6.29, 27.07], [8.3, 4.84, 27.15], [5.94, 1.77, 27.33], [6.0, 6.01, 28.66], [8.8, 2.87, 28.75], [7.24, 1.43, 28.86], [8.74, 6.73, 28.96], [7.63, 4.84, 29.17], [6.41, 3.27, 29.52], [13.26, 0.94, 1.43], [14.31, 4.46, 1.46], [15.0, 2.35, 1.47], [15.42, 6.48, 1.66], [11.62, 2.93, 2.32], [10.42, 0.62, 2.7], [12.76, 4.57, 2.96], [13.8, 6.49, 3.21], [12.29, 1.17, 3.35], [13.9, 2.71, 3.37], [10.99, 5.45, 3.48], [11.21, 1.93, 4.92], [13.4, 4.63, 5.0], [15.0, 6.12, 5.06], [13.46, 0.8, 5.16], [14.54, 2.76, 5.42], [11.63, 6.71, 5.98], [15.68, 4.35, 6.04], [11.89, 0.92, 6.66], [12.97, 2.87, 6.92], [12.34, 4.91, 6.92], [13.9, 6.4, 7.05], [15.25, 1.81, 7.24], [11.19, 5.55, 8.51], [12.54, 0.97, 8.7], [14.1, 2.45, 8.79], [13.47, 4.5, 8.83], [14.55, 6.44, 9.07], [10.75, 3.01, 9.68], [14.81, 0.65, 9.77], [11.88, 4.6, 10.29], [12.95, 6.54, 10.58], [11.46, 1.27, 10.65], [13.05, 2.74, 10.74], [15.25, 5.5, 10.87], [15.46, 1.91, 12.27], [12.51, 4.63, 12.37], [13.99, 6.14, 12.38], [12.65, 0.87, 12.55], [13.69, 2.79, 12.77], [16.06, 6.74, 12.96], [14.82, 4.44, 13.41], [11.09, 0.95, 14.13], [11.4, 5.02, 14.33], [12.13, 2.89, 14.3], [13.16, 6.4, 14.32], [14.52, 1.96, 14.62], [15.9, 6.75, 15.36], [13.41, 2.75, 16.07], [12.62, 4.66, 16.09], [14.08, 6.3, 16.14], [12.17, 0.95, 16.14], [15.13, 4.45, 16.25], [14.54, 1.94, 17.54], [11.37, 4.81, 17.82], [12.88, 6.32, 17.89], [12.14, 2.84, 17.95], [11.05, 0.88, 18.07], [15.49, 6.64, 18.18], [14.89, 4.26, 19.03], [13.68, 2.69, 19.42], [12.58, 0.8, 19.61], [14.06, 6.1, 19.71], [12.51, 4.66, 19.81], [15.31, 1.52, 19.91], [15.37, 5.76, 21.22], [13.0, 2.69, 21.41], [11.44, 1.23, 21.52], [12.98, 6.57, 21.6], [11.87, 4.62, 21.83], [10.62, 3.07, 22.22], [14.91, 0.7, 22.62], [14.55, 6.5, 23.06], [13.44, 4.55, 23.28], [14.11, 2.52, 23.38], [12.54, 1.06, 23.47], [11.07, 5.4, 23.64], [15.35, 2.13, 24.92], [13.88, 6.47, 25.09], [12.32, 5.01, 25.2], [12.99, 2.98, 25.28], [11.88, 1.02, 25.51], [11.52, 6.83, 25.94], [15.8, 4.46, 26.34], [14.56, 2.91, 26.75], [13.44, 0.95, 26.96], [14.99, 6.29, 27.07], [13.42, 4.84, 27.15], [11.06, 1.77, 27.33], [11.11, 6.01, 28.66], [13.91, 2.87, 28.75], [12.36, 1.43, 28.86], [13.86, 6.73, 28.96], [12.74, 4.84, 29.17], [11.52, 3.27, 29.52], [1.06, 6.55, 12.07]], "top_of_the_easiest_route_A": [[0.29, 0.62, 0.23], [1.7, 5.39, 1.12], [0.68, 0.89, 30.3], [5.15, 6.66, 30.52], [4.06, 4.68, 30.62], [3.3, 1.21, 30.68], [4.84, 2.72, 30.76], [1.67, 5.6, 31.04], [1.12, 3.09, 32.28], [4.02, 6.58, 32.41], [2.14, 1.22, 32.44], [3.61, 2.86, 32.51], [2.81, 4.78, 32.51], [5.4, 0.62, 0.23], [6.82, 5.39, 1.12], [5.79, 0.89, 30.3], [10.27, 6.66, 30.52], [9.18, 4.68, 30.62], [8.42, 1.21, 30.68], [9.95, 2.72, 30.76], [6.78, 5.6, 31.04], [6.23, 3.09, 32.28], [9.13, 6.58, 32.41], [7.25, 1.22, 32.44], [8.73, 2.86, 32.51], [7.92, 4.78, 32.51], [10.51, 0.62, 0.23], [11.93, 5.39, 1.12], [10.91, 0.89, 30.3], [15.38, 6.66, 30.52], [14.29, 4.68, 30.62], [13.53, 1.21, 30.68], [15.07, 2.72, 30.76], [11.9, 5.6, 31.04], [11.35, 3.09, 32.28], [14.25, 6.58, 32.41], [12.37, 1.22, 32.44], [13.84, 2.86, 32.51], [13.04, 4.78, 32.51], [3.03, 0.94, 1.43], [4.08, 4.46, 1.46], [4.78, 2.35, 1.47], [5.2, 6.48, 1.65], [1.39, 2.93, 2.32], [0.2, 0.62, 2.7], [2.54, 4.57, 2.96], [3.58, 6.49, 3.21], [2.06, 1.16, 3.35], [3.68, 2.71, 3.37], [0.77, 5.45, 3.48], [0.99, 1.92, 4.92], [3.17, 4.63, 5.0], [4.78, 6.12, 5.06], [3.24, 0.79, 5.16], [4.32, 2.75, 5.41], [1.4, 6.71, 5.99], [5.46, 4.35, 6.04], [1.67, 0.92, 6.67], [2.76, 2.85, 6.91], [2.12, 4.91, 6.91], [3.68, 6.4, 7.05], [5.03, 1.8, 7.21], [0.96, 5.5, 8.54], [2.33, 0.95, 8.69], [3.91, 2.41, 8.77], [3.3, 4.48, 8.77], [4.35, 6.45, 9.06], [0.57, 3.0, 9.69], [4.62, 0.63, 9.74], [1.82, 4.53, 10.22], [2.76, 6.54, 10.56], [1.23, 1.24, 10.68], [2.86, 2.72, 10.71], [4.99, 5.42, 10.81], [5.2, 1.9, 12.26], [2.27, 4.64, 12.33], [3.91, 6.18, 12.38], [2.4, 0.88, 12.54], [3.43, 2.8, 12.78], [5.78, 6.74, 13.04], [4.58, 4.43, 13.41], [0.77, 0.88, 14.08], [1.16, 5.02, 14.36], [1.88, 2.93, 14.3], [2.92, 6.39, 14.31], [4.25, 1.98, 14.62], [5.68, 6.77, 15.5], [3.12, 2.74, 16.07], [2.37, 4.67, 16.11], [3.82, 6.32, 16.14], [1.93, 0.95, 16.16], [4.87, 4.46, 16.25], [4.28, 1.95, 17.54], [1.13, 4.82, 17.84], [2.63, 6.34, 17.9], [1.88, 2.84, 17.96], [0.79, 0.88, 18.06], [5.24, 6.65, 18.24], [4.64, 4.27, 19.03], [3.43, 2.69, 19.41], [2.32, 0.8, 19.61], [3.82, 6.11, 19.72], [2.26, 4.66, 19.82], [5.06, 1.52, 19.92], [5.12, 5.76, 21.23], [2.76, 2.7, 21.42], [1.19, 1.24, 21.51], [2.74, 6.58, 21.6], [1.62, 4.62, 21.84], [0.38, 3.07, 22.22], [4.66, 0.7, 22.63], [4.3, 6.51, 23.07], [3.2, 4.55, 23.28], [3.86, 2.52, 23.38], [2.3, 1.07, 23.48], [0.83, 5.4, 23.65], [5.12, 2.13, 24.92], [3.64, 6.47, 25.09], [2.08, 5.01, 25.21], [2.75, 2.98, 25.28], [1.64, 1.02, 25.51], [1.28, 6.84, 25.94], [5.56, 4.46, 26.34], [4.32, 2.91, 26.75], [3.21, 0.95, 26.96], [4.76, 6.3, 27.07], [3.18, 4.84, 27.15], [0.82, 1.77, 27.33], [0.88, 6.01, 28.66], [3.68, 2.87, 28.75], [2.13, 1.43, 28.86], [3.62, 6.73, 28.96], [2.51, 4.84, 29.17], [1.3, 3.27, 29.53], [8.14, 0.94, 1.43], [9.2, 4.46, 1.46], [9.89, 2.35, 1.47], [10.31, 6.48, 1.65], [6.51, 2.93, 2.32], [5.31, 0.62, 2.69], [7.65, 4.56, 2.96], [8.69, 6.49, 3.21], [7.18, 1.17, 3.35], [8.79, 2.71, 3.37], [5.88, 5.45, 3.48], [6.11, 1.93, 4.92], [8.29, 4.62, 5.0], [9.89, 6.12, 5.06], [8.36, 0.79, 5.16], [9.43, 2.75, 5.42], [6.52, 6.7, 5.98], [10.58, 4.35, 6.04], [6.79, 0.92, 6.66], [7.87, 2.86, 6.92], [7.23, 4.9, 6.93], [8.8, 6.38, 7.05], [10.14, 1.81, 7.24], [6.1, 5.56, 8.52], [7.44, 0.95, 8.69], [8.99, 2.44, 8.81], [8.36, 4.48, 8.83], [9.44, 6.42, 9.07], [5.66, 2.99, 9.7], [9.71, 0.61, 9.77], [6.79, 4.6, 10.32], [7.87, 6.56, 10.59], [6.32, 1.25, 10.69], [7.93, 2.72, 10.75], [10.12, 5.43, 10.83], [10.32, 1.89, 12.26], [7.42, 4.65, 12.37], [9.04, 6.19, 12.39], [7.48, 0.89, 12.57], [8.55, 2.81, 12.78], [10.91, 6.73, 13.06], [9.7, 4.43, 13.42], [5.86, 0.89, 14.12], [6.3, 5.02, 14.29], [6.99, 2.92, 14.3], [8.06, 6.42, 14.31], [9.38, 1.98, 14.62], [10.8, 6.79, 15.52], [8.24, 2.74, 16.06], [7.48, 4.68, 16.09], [8.92, 6.33, 16.15], [7.04, 0.96, 16.16], [10.0, 4.47, 16.24], [9.39, 1.95, 17.53], [6.22, 4.82, 17.82], [7.74, 6.34, 17.9], [6.99, 2.84, 17.95], [5.9, 0.88, 18.07], [10.36, 6.64, 18.25], [9.75, 4.26, 19.02], [8.54, 2.69, 19.41], [7.43, 0.8, 19.61], [8.93, 6.11, 19.72], [7.37, 4.66, 19.82], [10.17, 1.52, 19.91], [10.23, 5.76, 21.23], [7.87, 2.7, 21.42], [6.3, 1.24, 21.51], [7.85, 6.58, 21.61], [6.73, 4.62, 21.83], [5.49, 3.07, 22.22], [9.77, 0.7, 22.62], [9.42, 6.51, 23.07], [8.31, 4.55, 23.28], [8.98, 2.52, 23.38], [7.41, 1.06, 23.48], [5.94, 5.4, 23.65], [10.23, 2.13, 24.92], [8.76, 6.47, 25.09], [7.19, 5.01, 25.2], [7.86, 2.98, 25.28], [6.75, 1.02, 25.51], [6.39, 6.84, 25.94], [10.68, 4.46, 26.35], [9.44, 2.91, 26.75], [8.32, 0.95, 26.96], [9.87, 6.3, 27.07], [8.3, 4.84, 27.15], [5.94, 1.77, 27.33], [6.0, 6.01, 28.66], [8.8, 2.87, 28.75], [7.24, 1.43, 28.86], [8.74, 6.73, 28.96], [7.63, 4.84, 29.17], [6.41, 3.27, 29.53], [13.26, 0.94, 1.44], [14.31, 4.46, 1.46], [15.0, 2.35, 1.47], [15.42, 6.49, 1.65], [11.62, 2.93, 2.32], [10.42, 0.62, 2.7], [12.77, 4.57, 2.96], [13.81, 6.49, 3.2], [12.29, 1.17, 3.35], [13.9, 2.71, 3.38], [10.99, 5.45, 3.48], [11.22, 1.93, 4.93], [13.41, 4.63, 5.0], [15.01, 6.11, 5.05], [13.47, 0.8, 5.16], [14.54, 2.75, 5.42], [11.64, 6.7, 5.98], [15.69, 4.35, 6.04], [11.9, 0.92, 6.67], [12.98, 2.87, 6.94], [12.34, 4.9, 6.93], [13.92, 6.4, 7.06], [15.25, 1.8, 7.24], [11.21, 5.53, 8.52], [12.55, 0.98, 8.7], [14.12, 2.46, 8.81], [13.5, 4.51, 8.86], [14.54, 6.43, 9.03], [10.75, 2.99, 9.72], [14.83, 0.66, 9.77], [11.9, 4.58, 10.32], [13.05, 6.55, 10.6], [11.44, 1.23, 10.68], [13.04, 2.73, 10.75], [15.28, 5.3, 10.96], [15.44, 1.91, 12.26], [12.52, 4.66, 12.39], [14.02, 6.24, 12.48], [12.62, 0.85, 12.54], [13.66, 2.79, 12.78], [15.95, 6.72, 13.06], [14.82, 4.43, 13.41], [10.99, 0.87, 14.08], [11.4, 5.01, 14.33], [12.1, 2.91, 14.29], [13.16, 6.42, 14.36], [14.49, 1.97, 14.62], [15.92, 6.8, 15.52], [13.35, 2.72, 16.06], [12.61, 4.67, 16.11], [14.06, 6.32, 16.19], [12.17, 0.95, 16.15], [15.13, 4.48, 16.23], [14.51, 1.95, 17.53], [11.34, 4.81, 17.83], [12.85, 6.34, 17.91], [12.1, 2.84, 17.95], [11.02, 0.88, 18.06], [15.46, 6.64, 18.22], [14.86, 4.27, 19.02], [13.65, 2.69, 19.41], [12.55, 0.8, 19.61], [14.04, 6.11, 19.73], [12.48, 4.66, 19.82], [15.28, 1.52, 19.91], [15.35, 5.76, 21.23], [12.99, 2.7, 21.42], [11.41, 1.24, 21.51], [12.96, 6.58, 21.61], [11.84, 4.62, 21.83], [10.6, 3.07, 22.22], [14.89, 0.7, 22.63], [14.53, 6.51, 23.07], [13.42, 4.55, 23.28], [14.09, 2.52, 23.38], [12.53, 1.06, 23.47], [11.06, 5.4, 23.65], [15.34, 2.13, 24.92], [13.87, 6.47, 25.09], [12.31, 5.01, 25.2], [12.98, 2.98, 25.28], [11.86, 1.02, 25.51], [11.51, 6.83, 25.94], [15.79, 4.46, 26.34], [14.55, 2.91, 26.75], [13.44, 0.95, 26.96], [14.98, 6.3, 27.07], [13.41, 4.84, 27.15], [11.05, 1.77, 27.33], [11.11, 6.01, 28.66], [13.91, 2.87, 28.75], [12.35, 1.43, 28.86], [13.85, 6.73, 28.96], [12.74, 4.84, 29.17], [11.52, 3.27, 29.53], [0.41, 5.07, 11.8]]}, "notes_on_the_results": {"doubts": ["For H as an interstitial, at the boundary: the two grains differ in potential, which draws its charge to one side, and which a real boundary's space charge would partly screen."]}, "run_times": ["search for forms and paths on the learned potential PET-MAD (325 atoms): 16,442 s on 16 vCPUs (AMD EPYC).", "r²SCAN relaxations of forms, paths and saddles in the DFT code, 49 runs (325 atoms): 32 to 75 s each on one H100.", "search for forms and paths on the learned potential PET-MAD, 7 runs (241 to 325 atoms): 2 to 3,423 s each on 8 vCPUs (AMD EPYC, Intel Xeon).", "r²SCAN single point, with a search for lower electronic states, in the DFT code, 13 runs (240 to 325 atoms): 26 to 51 s each on one H100.", "HSE06 stresses of the perfect crystal, for its lattice, in the DFT code (12 atoms): 42 s on 16 vCPUs (AMD EPYC).", "HSE06 single point, with a search for lower electronic states, in the DFT code, 4 runs (241 to 325 atoms): 80 to 157 s each on one H100.", "r²SCAN electronic permittivity of the perfect crystal (12 atoms): 29 s on 16 vCPUs (AMD EPYC).", "DD-PBE0 stresses of the perfect crystal, for its lattice, in the DFT code (12 atoms): 34 s on 16 vCPUs (AMD EPYC).", "DD-PBE0 single point, with a search for lower electronic states, in the DFT code, 4 runs (241 to 325 atoms): 93 to 178 s each on one H100.", "PBEsol stresses of the perfect crystal, for its lattice, in the DFT code (12 atoms): 10 s on 16 vCPUs (AMD EPYC).", "PBEsol single point, with a search for lower electronic states, in the DFT code, 4 runs (241 to 325 atoms): 18 to 28 s each on one H100.", "r²SCAN single point, with a search for lower electronic states, in the DFT code (324 atoms): 44 s on one H200.", "HSE06 single point, with a search for lower electronic states, in the DFT code, 2 runs (240 to 324 atoms): 86 to 144 s each on one H200.", "DD-PBE0 single point, with a search for lower electronic states, in the DFT code, 2 runs (240 to 324 atoms): 99 to 169 s each on one H200.", "PBEsol single point, with a search for lower electronic states, in the DFT code, 2 runs (240 to 324 atoms): 21 to 27 s each on one H200.", "r²SCAN band edges of the perfect crystal (12 atoms): 5 s on 16 vCPUs (AMD EPYC).", "HSE06 band edges of the perfect crystal (12 atoms): 14 s on 16 vCPUs (AMD EPYC).", "DD-PBE0 band edges of the perfect crystal (12 atoms): 16 s on 16 vCPUs (AMD EPYC).", "PBEsol band edges of the perfect crystal (12 atoms): 4 s on 16 vCPUs (AMD EPYC).", "r²SCAN relaxations of forms, paths and saddles in the DFT code, 34 runs (241 atoms): 134 to 5,924 s each on 16 vCPUs (AMD EPYC 9755, Intel Xeon 6975P-C, Intel Xeon Platinum 8375C, Intel Xeon Platinum 8488C)."]}